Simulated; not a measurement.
{"formula": "Mg2Ir2In", "space_group": "P4/mbm", "property": "electric field gradients and quadrupole couplings", "method": {"name": "r²SCAN", "program": "dft", "known_error": "These runs use's own PAW data, which differ from the ground state's."}, "notes": ["The gradients are for atoms at rest. Vzz is the tensor's principal value of largest size. A coupling is the size of eQVzz/h, for the isotope's tabulated quadrupole moment Q (Stone, IAEA, INDC(NDS)-0833, 2021).", "Spin–orbit coupling is left out, which can move the gradients at and beside Ir and In. In our tests it moved some heavy elements' by next to nothing, and Bi's in Bi₂Se₃ by over half."], "caution": "Some of these results are doubtful; see the notes after them.", "values": {"sites": {"Mg": {"Vzz_1e21_V_per_m2": 2.27, "asymmetry": 0.53, "isotope": "25Mg", "quadrupole_coupling_size_MHz": 10.9, "highest_NQR_line_MHz": 3.12}, "Ir": {"Vzz_1e21_V_per_m2": 9.58, "asymmetry": 0.02, "Vzz_axis": "at right angles to c (towards a neighbouring Ir)", "isotope": "191Ir", "quadrupole_coupling_size_MHz": 189, "highest_NQR_line_MHz": 94.5}, "In": {"Vzz_1e21_V_per_m2": 30.6, "asymmetry": 0.0, "isotope": "115In", "quadrupole_coupling_size_MHz": 571, "highest_NQR_line_MHz": 95.2}}}, "structure": {"cell": {"a": 6.671, "c": 4.111}, "sites": [["Mg", "4g", 0.1625, 0.6625, 0], ["Ir", "4h", 0.3679, 0.8679, 0.5], ["In", "2b", 0, 0, 0.5]], "relaxed_in": "r²SCAN", "starting_structure": "a calculated one from the Alexandria database"}, "ground_state": {"method": "r²SCAN", "program": "dft", "energy_above_hull_meV_per_atom": 79, "magnetic_order": "none"}, "notes_on_the_results": {"notes": ["Among the atoms of Ir, Vzz lies along 2 different directions.", "By Löwdin's projections in the DFT code, Ir's d orbitals hold 8.44 electrons, and dxy + dx²−y² − (dxz + dyz)/2 − dz² is +0.26, with z along the axis of Vzz. These counts move charge from anions to cations, so they compare only between sites with like neighbours, and to about 0.03 electron. A positive imbalance makes Vzz more positive, but uneven p orbitals, which aren't counted, often outweigh it.", "The gradient at Ir is less sure than the known error says.", "At Mg and In, a coarser mesh of k-points may change the gradient by up to a quarter, or by 0.04 × 10²¹ V/m² where it is small.", "The remaining notes are on the crystal's structure and ground state.", "Spin–orbit coupling takes the ground state's density of states at the Fermi level from 0.18 to 0.22 per eV per atom."]}, "run_times": {"this_property": ["r²SCAN single point with electric field gradients (10 atoms, 2,106 k-points): 94 s on 4 vCPUs (Intel Xeon).", "r²SCAN single point with electric field gradients on a coarser k-mesh as a check (10 atoms, 980 k-points): 57 s on 4 vCPUs (Intel Xeon).", "r²SCAN single point (10 atoms, 504 k-points): 38 s on 4 vCPUs (Intel Xeon).", "Together these used 13 vCPU-minutes."]}}